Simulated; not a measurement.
{"material": "amorphous SiO₂/largely crystalline HfO₂ with an oxide layer of Ta", "family": "dipole layers between amorphous silica and largely crystalline hafnia", "design": {"dopant": "Ta", "codopant": null, "share": 50}, "added_cations_1e14_per_cm2": {"Ta": 7.26}, "method": "Learned potentials made this structure. NEP89 quenched the two films, and PET-MAD relaxed them, and then, with every mass set to 25 u, melted the middle of the stack at 5000 K, held it at 3200 K for 4.5 ps, cooled it to 1400 K in 9 ps and then to 100 K, and relaxed it. r²SCAN at 500 eV (PAW, Γ point, dipole correction) then relaxed it for up to 12 steps, towards 0.12 eV/Å. Atoms tagged 0 stayed where the potentials put them, and those tagged 2 moved as one body. The undoped stacks' and crystalline oxides' values were calculated beforehand in the DFT code, with the same PAW files. A threshold shift is the vacuum step of a blank, which is the same stack with a layer of HfO₂, less this stack's.", "check_against_measurements": "This method missed its check: for six elements, differences between mean shifts were 0.32 V off, where 0.25 was allowed and predicting no change gives 0.44. That supports a large change's direction, and not its size. The other quantities are unchecked.", "limits": "There is no silicon channel, gate metal or fixed charge, and the layer was put at the interface by hand. The potentials have no explicit long-range electrostatics. PET-MAD's energies favour large dipoles more than r²SCAN's do, so it probably exaggerates differences between layers. The slab's free faces can set its gap. The melt's height is fixed by an assumed volume for each oxide, which the added thickness mostly repeats.", "note": "This is one small glass. Its step scatters from glass to glass by 0.6 to 1.2 V, depending on the layer, so only the mean of many is a prediction. A state's shares are as the DFT code divides it among the atoms, and another division would give other shares.", "zero_of_the_shifts": "The blank only adds HfO₂ to HfO₂, which should shift nothing, yet its vacuum step lies 0.26 ± 0.05 V from that of the stack with no layer, for an unknown cause. So the zero of these shifts is unsure by about that much, and those from the blank were mostly more negative than the measured ones. This layer's mean shift is negative from the blank and positive from the stack with no layer, so the calculation doesn't show which way it moves a threshold.", "threshold_shift_of_all_cells_V": {"mean": -0.119, "standard_error": 0.067, "cells": 127, "mean_from_the_stack_with_no_layer": 0.142}, "r2SCAN": {"vacuum_step_hafnia_less_silica_eV": 0.368, "slab_gap_eV": 3.117, "highest_filled_state_shares": {"O": 0.95, "Si": 0.0, "Hf": 0.05, "Ta": 0.0}, "lowest_empty_state_shares": {"O": 0.37, "Si": 0.02, "Hf": 0.01, "Ta": 0.6}, "threshold_shift_V": -1.635, "largest_force_left_eV_per_angstrom": 0.062, "dopants": {"Ta": {"effective_coordination_number": 4.96, "oxygen_bond_angstrom": 1.933, "share_of_its_oxygens_on_Si": 0.34, "share_of_its_oxygens_on_Hf": 0.5}}, "Si_O_Si_bridges": 41, "oxygens_on_one_Si": 13, "O_O_bonds": 0}, "structure_from_the_learned_potentials": {"cell_angstrom": [10.5, 10.5, 30.0], "elements": "O O Si O O O O O O Si Si O Si Si Si O O O Si O O O Si O O O Si Si O O Si O O O Si O Si O O Si O O O O O Si O Si O Si Si O O Si Si Si O O O O O Si O O O O Si Si O O O O Hf O O Hf Hf O O Hf O O O Hf O O O O O O O O O Hf O O O Hf Hf O O Hf O Hf O O Hf O Hf O Hf O O O Hf O Hf Hf O O O O O Hf Hf O Hf Hf Hf Hf O O O O O O Hf O O O O Hf O O Ta O O O O O Ta O Ta O Ta O O Ta O O O O O Ta Ta O O O O Ta O O", "tags": "0111101110000010111110111110000101101110001000100110001101101110110101012112212111112221121122221122211112222121211112222211211211111122112222221111111111111111111111111111", "positions_angstrom": [[4.499, 5.243, 8.229], [0.885, 1.912, 10.216], [6.377, 7.644, 11.676], [5.892, 2.232, 20.189], [4.22, 0.192, 12.223], [5.368, 9.921, 8.059], [7.212, 6.989, 12.885], [9.728, 3.481, 9.34], [0.614, 6.386, 9.64], [0.792, 3.009, 8.88], [7.914, 2.068, 6.606], [8.447, 5.785, 8.739], [2.76, 0.124, 5.865], [0.438, 2.083, 6.095], [9.491, 6.368, 9.847], [2.792, 8.955, 5.452], [1.378, 6.572, 12.121], [9.199, 7.942, 9.994], [0.814, 7.78, 13.058], [8.672, 6.136, 14.867], [9.504, 0.029, 10.87], [0.823, 3.657, 5.71], [4.224, 0.673, 10.701], [5.714, 1.01, 10.067], [9.44, 1.538, 15.153], [7.24, 3.731, 10.605], [3.202, 3.501, 11.461], [3.788, 9.513, 8.253], [1.086, 4.467, 8.161], [6.609, 2.054, 5.6], [2.963, 7.455, 6.283], [3.247, 6.49, 10.219], [4.731, 3.863, 5.975], [5.155, 10.348, 17.423], [4.632, 5.776, 9.793], [4.02, 1.155, 5.447], [1.772, 5.973, 10.679], [0.416, 0.984, 12.855], [7.371, 8.919, 11.337], [8.201, 5.135, 7.282], [9.337, 1.757, 5.852], [6.716, 5.608, 6.713], [9.294, 2.605, 11.707], [8.079, 3.522, 7.31], [2.84, 0.066, 7.484], [6.01, 0.874, 8.475], [5.902, 6.653, 10.368], [5.057, 2.26, 6.133], [9.622, 5.495, 6.512], [8.887, 3.784, 10.682], [6.039, 3.82, 11.664], [3.342, 8.028, 7.76], [1.396, 0.926, 5.405], [5.08, 5.308, 6.7], [10.326, 1.373, 11.386], [7.26, 6.82, 14.509], [7.493, 1.018, 7.796], [3.398, 2.08, 10.737], [4.939, 8.18, 12.19], [1.676, 6.366, 6.299], [4.641, 4.295, 10.706], [0.339, 0.944, 14.51], [9.228, 5.339, 11.103], [4.261, 6.503, 5.902], [3.553, 9.95, 9.827], [9.979, 8.464, 12.424], [0.707, 5.04, 6.649], [9.016, 9.011, 11.201], [0.707, 1.94, 7.677], [1.978, 4.325, 10.723], [5.08, 1.998, 7.746], [1.628, 1.701, 15.079], [9.108, 4.72, 23.056], [5.551, 10.271, 20.803], [7.542, 9.911, 18.941], [3.857, 2.133, 24.162], [7.357, 2.134, 24.164], [4.586, 5.465, 17.836], [5.606, 6.082, 24.536], [2.252, 3.614, 15.163], [2.102, 10.31, 20.93], [8.943, 2.27, 20.517], [9.042, 7.389, 20.242], [9.364, 9.013, 19.174], [0.353, 8.857, 22.78], [9.11, 3.278, 24.586], [3.856, 8.856, 22.777], [2.057, 9.656, 17.201], [0.356, 2.531, 18.864], [3.861, 6.134, 22.578], [5.534, 7.948, 17.137], [6.076, 5.878, 15.179], [7.351, 8.855, 22.778], [9.101, 9.969, 23.063], [7.355, 6.136, 22.578], [9.102, 0.834, 24.536], [2.642, 3.082, 17.204], [0.333, 6.246, 20.454], [5.604, 9.972, 23.066], [7.361, 3.606, 22.77], [2.106, 3.276, 24.579], [0.265, 1.25, 20.507], [3.8, 3.395, 19.623], [5.56, 4.029, 18.99], [9.185, 4.897, 20.888], [0.357, 6.137, 22.576], [5.609, 4.722, 23.055], [5.606, 0.837, 24.542], [0.354, 7.379, 24.166], [9.16, 10.197, 20.943], [3.855, 7.38, 24.166], [3.669, 8.442, 19.328], [9.101, 8.524, 24.59], [5.802, 4.88, 20.888], [9.164, 3.671, 18.946], [0.984, 8.022, 19.64], [7.399, 6.059, 20.506], [0.355, 2.133, 24.16], [2.105, 6.08, 24.532], [3.859, 3.604, 22.768], [2.105, 0.834, 24.533], [0.353, 0.885, 22.577], [0.223, 5.086, 18.81], [7.394, 0.934, 20.382], [7.352, 7.38, 24.167], [1.205, 5.064, 16.273], [4.048, 1.616, 16.935], [2.105, 9.968, 23.061], [5.547, 9.055, 19.096], [1.89, 3.761, 19.147], [6.361, 7.49, 19.774], [4.193, 2.595, 15.116], [1.896, 5.041, 20.808], [2.603, 7.279, 16.494], [3.863, 0.885, 22.579], [2.105, 8.523, 24.589], [3.882, 1.586, 20.588], [0.298, 10.427, 18.986], [7.352, 0.886, 22.58], [0.357, 3.606, 22.766], [5.602, 8.527, 24.595], [2.109, 4.72, 23.055], [9.105, 6.082, 24.534], [5.608, 3.28, 24.581], [0.993, 8.474, 16.174], [3.815, 5.084, 15.115], [7.051, 0.449, 15.819], [3.19, 3.747, 13.023], [0.327, 3.941, 14.165], [9.154, 3.835, 16.66], [7.93, 2.056, 16.191], [5.901, 5.0, 12.75], [10.067, 4.964, 15.454], [1.956, 2.363, 20.765], [5.321, 3.954, 14.314], [7.467, 4.834, 18.826], [4.485, 10.448, 14.821], [5.797, 9.434, 15.846], [4.546, 8.05, 14.809], [0.617, 7.252, 14.576], [3.329, 0.762, 18.858], [7.201, 8.347, 15.077], [2.116, 8.822, 13.147], [4.325, 6.546, 16.356], [3.923, 9.232, 13.387], [5.569, 2.656, 17.459], [6.892, 3.272, 15.12], [5.657, 2.64, 12.668], [0.426, 9.885, 15.026], [2.17, 9.49, 19.171], [10.061, 8.238, 17.293], [8.12, 2.013, 18.067]]}, "structure_after_r2SCAN": {"cell_angstrom": [10.5, 10.5, 30.0], "elements": "O O Si O O O O O O Si Si O Si Si Si O O O Si O O O Si O O O Si Si O O Si O O O Si O Si O O Si O O O O O Si O Si O Si Si O O Si Si Si O O O O O Si O O O O Si Si O O O O Hf O O Hf Hf O O Hf O O O Hf O O O O O O O O O Hf O O O Hf Hf O O Hf O Hf O O Hf O Hf O Hf O O O Hf O Hf Hf O O O O O Hf Hf O Hf Hf Hf Hf O O O O O O Hf O O O O Hf O O Ta O O O O O Ta O Ta O Ta O O Ta O O O O O Ta Ta O O O O Ta O O", "tags": "0111101110000010111110111110000101101110001000100110001101101110110101012112212111112221121122221122211112222121211112222211211211111122112222221111111111111111111111111111", "positions_angstrom": [[4.499, 5.243, 8.229], [0.935, 1.936, 10.194], [6.429, 7.744, 11.53], [6.245, 2.174, 19.806], [4.123, 0.296, 12.221], [5.368, 9.921, 8.059], [7.234, 7.045, 12.714], [9.73, 3.446, 9.286], [0.635, 6.409, 9.534], [0.792, 3.009, 8.88], [7.914, 2.068, 6.606], [8.447, 5.785, 8.739], [2.76, 0.124, 5.865], [0.438, 2.083, 6.095], [9.524, 6.355, 9.814], [2.792, 8.955, 5.452], [1.386, 6.456, 12.002], [9.233, 7.926, 9.933], [0.891, 7.677, 12.947], [8.856, 5.91, 14.401], [9.596, 0.018, 10.768], [0.823, 3.657, 5.71], [4.235, 0.666, 10.672], [5.748, 0.96, 10.069], [9.706, 1.442, 15.076], [7.289, 3.726, 10.438], [3.217, 3.47, 11.261], [3.788, 9.513, 8.253], [1.086, 4.467, 8.161], [6.609, 2.054, 5.6], [2.963, 7.455, 6.283], [3.274, 6.521, 10.172], [4.731, 3.863, 5.975], [5.603, 10.298, 17.192], [4.662, 5.819, 9.758], [4.02, 1.155, 5.447], [1.799, 5.949, 10.542], [0.525, 0.925, 12.736], [7.46, 8.996, 11.233], [8.201, 5.135, 7.282], [9.337, 1.757, 5.852], [6.716, 5.608, 6.713], [9.312, 2.568, 11.655], [8.079, 3.522, 7.31], [2.84, 0.066, 7.484], [6.01, 0.874, 8.475], [5.939, 6.702, 10.266], [5.057, 2.26, 6.133], [9.622, 5.495, 6.512], [8.92, 3.756, 10.635], [6.095, 3.814, 11.499], [3.342, 8.028, 7.76], [1.396, 0.926, 5.405], [5.08, 5.308, 6.7], [10.376, 1.36, 11.33], [7.502, 6.754, 14.298], [7.493, 1.018, 7.796], [3.461, 2.085, 10.502], [5.004, 8.38, 11.93], [1.676, 6.366, 6.299], [4.674, 4.319, 10.616], [0.556, 0.846, 14.381], [9.301, 5.304, 11.058], [4.261, 6.503, 5.902], [3.554, 9.931, 9.822], [10.093, 8.435, 12.316], [0.707, 5.04, 6.649], [9.105, 9.016, 11.125], [0.707, 1.94, 7.677], [2.025, 4.307, 10.491], [5.08, 1.998, 7.746], [1.902, 1.557, 14.865], [9.488, 4.703, 22.691], [5.929, 10.237, 20.468], [7.908, 9.837, 18.618], [4.236, 2.116, 23.797], [7.736, 2.117, 23.799], [4.827, 5.379, 17.563], [5.985, 6.065, 24.172], [2.509, 3.49, 14.871], [2.501, 10.304, 20.57], [9.329, 2.248, 20.208], [9.416, 7.339, 19.941], [9.711, 8.964, 18.89], [0.732, 8.839, 22.415], [9.489, 3.26, 24.221], [4.236, 8.838, 22.412], [2.365, 9.557, 16.876], [0.704, 2.5, 18.493], [4.24, 6.117, 22.213], [5.777, 7.882, 16.865], [6.355, 5.817, 15.038], [7.73, 8.837, 22.414], [9.481, 9.951, 22.698], [7.734, 6.118, 22.213], [9.482, 0.817, 24.171], [3.032, 2.961, 16.879], [0.72, 6.205, 20.107], [5.984, 9.955, 22.701], [7.741, 3.588, 22.405], [2.485, 3.258, 24.215], [0.63, 1.226, 20.147], [4.165, 3.316, 19.255], [5.93, 3.945, 18.672], [9.563, 4.851, 20.516], [0.737, 6.119, 22.212], [5.989, 4.705, 22.69], [5.985, 0.82, 24.178], [0.733, 7.362, 23.801], [9.533, 10.182, 20.589], [4.235, 7.363, 23.801], [4.015, 8.375, 19.011], [9.48, 8.506, 24.226], [6.165, 4.83, 20.516], [9.539, 3.658, 18.642], [1.359, 7.984, 19.335], [7.778, 6.006, 20.152], [0.735, 2.115, 23.795], [2.484, 6.063, 24.168], [4.239, 3.587, 22.403], [2.484, 0.816, 24.168], [0.732, 0.868, 22.212], [0.585, 5.065, 18.45], [7.784, 0.919, 19.994], [7.731, 7.362, 23.802], [1.508, 4.936, 15.959], [4.415, 1.49, 16.576], [2.484, 9.95, 22.696], [5.894, 8.999, 18.831], [2.26, 3.722, 18.768], [6.755, 7.421, 19.391], [4.474, 2.5, 14.768], [2.285, 5.006, 20.427], [2.893, 7.202, 16.116], [4.242, 0.868, 22.214], [2.484, 8.506, 24.224], [4.222, 1.528, 20.228], [0.658, 10.377, 18.647], [7.732, 0.868, 22.215], [0.737, 3.588, 22.401], [5.982, 8.509, 24.23], [2.488, 4.702, 22.69], [9.485, 6.065, 24.17], [5.987, 3.262, 24.216], [1.257, 8.366, 15.937], [4.106, 4.976, 14.865], [7.292, 0.427, 15.449], [3.117, 3.657, 12.801], [0.515, 3.784, 13.928], [9.42, 3.794, 16.395], [8.148, 2.017, 16.01], [6.07, 4.978, 12.596], [10.337, 4.909, 15.154], [2.316, 2.336, 20.382], [5.657, 3.874, 14.167], [7.818, 4.779, 18.476], [4.607, 10.376, 14.804], [6.13, 9.349, 15.606], [4.962, 8.019, 14.476], [0.686, 7.066, 14.431], [3.688, 0.69, 18.482], [7.592, 8.231, 14.974], [2.254, 8.627, 13.09], [4.619, 6.45, 16.094], [4.017, 9.241, 13.303], [5.992, 2.596, 17.007], [7.303, 3.246, 14.777], [5.749, 2.614, 12.475], [0.616, 9.764, 14.809], [2.532, 9.444, 18.841], [10.354, 8.09, 17.061], [8.4, 1.93, 17.875]]}, "run_times": ["melt and quench of 2 cells with the learned potential PET-MAD, 64 runs (172 atoms): 2,169 to 5,211 s each on 4 vCPUs (AMD EPYC, Intel Xeon).", "r²SCAN relaxation, 128 runs (172 atoms): 123 to 933 s each on 16 vCPUs (AMD EPYC, Intel Xeon).", "HSE06 single point, 4 runs (172 atoms): 501 to 856 s each on 16 vCPUs (AMD EPYC, Intel Xeon)."]}